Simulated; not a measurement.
{"formula": "K2TiSeS2", "space_group": "Cmcm", "property": "relaxed structure and formation energy", "method": {"name": "r²SCAN+rVV10", "program": "dft"}, "notes": ["A learned potential took the relaxation's first steps, and DFT finished it. No distortion of lower symmetry was looked for, except any that an order of spins or orbitals brings, so the crystal may be unstable against one.", "The hull is built from a list of measured and predicted phases of these elements, in the same method. Most of those were relaxed by a learned potential and then loosely by DFT, which in a few left the potential's cell as it was.", "In our tests the cohesive energies of 22 transition metals missed by 0.4 eV per atom on average, and a compound carries its elements' errors in proportion.", "The formation energy is relative to bcc K, ω-Ti (lower in r²SCAN+rVV10 than its usual form), trigonal Se and orthorhombic S₈.", "The gap in r²SCAN+rVV10 is typically 20 to 30% too narrow, by our tests."], "structure": {"cell": {"a": 11.48, "b": 8.625, "c": 6.467}, "sites": [["K", "8g", 0.1609, 0.1747, 0.25], ["Ti", "4c", 0, 0.58, 0.25], ["Se", "4c", 0, 0.8517, 0.25], ["S", "8e", 0.3589, 0, 0]], "relaxed_in": "r²SCAN+rVV10", "before_relaxation": {"source": "a calculated one from the Open Quantum Materials Database", "space_group": "C2/c", "cell": {"a": 11.793, "b": 8.662, "c": 6.514, "beta": 91.3}, "sites": [["K", "8f", 0.1628, 0.1731, 0.2391], ["Ti", "4e", 0, 0.5794, 0.25], ["Se", "4e", 0, 0.8515, 0.25], ["S", "8f", 0.1381, 0.4941, 0.5002]]}}, "values": {"formation_energy_eV_per_atom": -1.569, "energy_above_hull_meV_per_atom": 0, "cohesive_energy_eV_per_atom": 4.17, "band_gap_eV": 1.21, "gap_is_direct": true, "least_direct_gap_eV": 1.21, "density_g_per_cm3": 2.79, "volume_Å3_per_atom": 26.68, "magnetic_order": "none", "dimensions_of_bonding": 3, "is_polar": false, "nearest_neighbours_Å": {"Ti–Se": 2.34, "Ti–S": 2.39, "K–S": 3.17}, "neighbours": {"K": "4 S (2 at 3.17 and 2 at 3.25 Å), 3 Se (1 at 3.34 and 2 at 3.73 Å) and 1 K at 3.70 Å [1 more Se at 4.18 Å]", "Ti": "1 Se at 2.34 Å and 4 S at 2.39 Å [TiSeS₄ square pyramid]", "Se": "1 Ti at 2.34 Å and 6 K (2 at 3.34 and 4 at 3.73 Å)", "S": "2 Ti at 2.39 Å (95° apart) and 4 K (2 at 3.17 and 2 at 3.25 Å)"}, "shortest_distances_of_other_pairs_Å": {"Ti–Ti": 3.52, "K–Ti": 3.95}, "lowest_mixture_of_other_formulas": [{"formula": "K2TiS3", "space_group": "C2/c", "share_of_atoms": 0.667, "formation_energy_eV_per_atom": -1.601, "structure_is_from": "the Materials Project"}, {"formula": "K2TiSe3", "space_group": "C2/c", "share_of_atoms": 0.333, "formation_energy_eV_per_atom": -1.446, "structure_is_by_analogy": true}], "energy_above_that_mixture_meV_per_atom": -20}, "notes_on_the_results": {"notes": ["The crystal's relaxation began in space group C2/c with 12 atoms in the primitive cell, and ended within 0.03 Å of the higher symmetry of space group Cmcm.", "Through its 1 Se and 4 S, Ti shares edges with 2 Ti. That count leaves out K.", "No other structure of this formula was found to lie lower.", "No moments survive from a start with parallel spins.", "The band gap is direct, at the zone-boundary point k = (1, 0, 0). Here k is in the reciprocal axes of the conventional cell."], "on_the_method": {"known_error": "On compounds with a large volume per atom in our tests, it missed measured formation enthalpies by 0.06 eV per atom and volumes by 1.7% on average. Its competing phases and elements may have used any of our builds. Put on one zero, their energies agreed within 0.13 meV per atom in nine of ten, but about one magnetic run in fifty ended in another state."}}, "run_times": {"relaxation_and_ground_state": ["The learned potential PET-MAD, first guess at the structure, which DFT may not use (12 atoms): 11 s on 4 vCPUs (AMD EPYC).", "r²SCAN+rVV10 single point (12 atoms, 30 k-points, spin-polarised): 26 s on 4 vCPUs (Intel Xeon).", "r²SCAN+rVV10 relaxation, 2 runs (12 atoms): 7 s (30 k-points, 8 steps) and 10 s (147 k-points, 2 steps) on 16 vCPUs.", "r²SCAN+rVV10 single point with band energies (12 atoms, 30 k-points, bands at 76 k-points): 9 s on 16 vCPUs (Intel Xeon).", "r²SCAN+rVV10 single point with band energies (12 atoms, 30 k-points, bands at 5 k-points): 19 s on 4 vCPUs (Intel Xeon).", "Together these used 11 vCPU-minutes."]}}